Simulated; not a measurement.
{"formula": "LaGdO2Br2", "space_group": "P4mm", "property": "orbital make-up of the electronic states", "method": {"name": "r²SCAN+rVV10, with Löwdin's projections of the states", "program": "our DFT code", "known_error": "In our tests on 61 crystals, our DFT code and VASP agreed within 0.05 eV on a centre and 1 point on a share nine times in ten, but another choice of orbitals often changes a share by 10 to 60% of itself, and typically moves a centre by 0.1 eV, or by 0.3 for an early metal's d and 0.7 for a metal's p."}, "notes": ["Our DFT code projects the states on free atoms' orbitals, made orthogonal by Löwdin's method, and our own script averages over energy, so counts and shares are approximate.", "A shell's centre is the mean energy of the middle 80% of its filled states, over all its element's atoms, and its marks are the means around their 10% and 90% points. Its count includes its share of the bonds, so a formally empty shell has one too.", "What a shell has below the lowest energy that is counted, as in the 2s bands of N, O and F, is left out, so its count can be short.", "r²SCAN puts Gd's filled 4f states about 3 eV too high, and its empty ones too low.", "Energies are from the valence-band top, and states are counted down to −12 eV. A shell may have gaps between its marks, so its centre is a mean and needn't be a level. Weight in a distant band can pull a mark far out, and the centre too.", "The shares of the highest filled and the lowest empty state are means over any states that are degenerate with them. Those within 0.3 eV can differ, since a flatter band nearby can outweigh that state.", "The rest of the states lies in shells that aren't named, such as most elements' outer s, or in no orbital, as between the atoms. Most metals' empty p shells aren't projected on, so their neighbours' counts and shares take in part of that weight.", "The d shells of La and Gd are wide enough to take in part of the neighbours' states, so their weight in the filled states can be too high.", "The f shell of La is empty in the free atom, so its count is mixed in from other states, and its weight in the filled states depends much on the projection.", "r²SCAN puts the empty f levels of La too low, so their share of the lowest empty states can be too high.", "These states are calculated without spin–orbit coupling, which would split Br 4p and Gd 4f.", "The remaining notes are on the crystal's structure and ground state.", "The gap in r²SCAN+rVV10 is typically 20 to 30% too narrow, by our tests.", "r²SCAN+rVV10 can choose the wrong magnetic order, or give one to a crystal that really has none."], "caution": "The crystal's structure or ground state is in some doubt; see the notes after the results.", "structure": {"cell": {"a": 4.017, "c": 7.664}, "sites": [["La", "1a", 0, 0, 0], ["Gd", "1b", 0.5, 0.5, 0.3076], ["O", "2c", 0.5, 0, 0.1641], ["Br", "1a", 0, 0, 0.5103], ["Br", "1b", 0.5, 0.5, 0.8005]], "relaxed_in": "r²SCAN+rVV10", "starting_structure": "a calculated one from the Materials Project"}, "values": {"filled_shells": {"La 5d": {"electrons_per_atom": 1.2, "centre_eV": -2.25, "lower_mark_eV": -3.2, "upper_mark_eV": -0.9}, "La 4f": {"electrons_per_atom": 0.2, "centre_eV": -1.27, "lower_mark_eV": -2.6, "upper_mark_eV": -0.4}, "Gd 5d": {"electrons_per_atom": 1.2, "centre_eV": -2.16, "lower_mark_eV": -3.1, "upper_mark_eV": -1.0}, "Gd 4f": {"electrons_per_atom": 7.1, "centre_eV": -2.8, "lower_mark_eV": -3.0, "upper_mark_eV": -2.2}, "O 2p": {"electrons_per_atom": 4.8, "centre_eV": -1.68, "lower_mark_eV": -3.0, "upper_mark_eV": -0.5}, "Br 4p": {"electrons_per_atom": 5.4, "centre_eV": -1.49, "lower_mark_eV": -2.9, "upper_mark_eV": -0.4}}, "shares_within_0.3_eV_of_the_valence_band_top_percent": {"Br 4p": 62, "O 2p": 33, "Gd 4f": 1, "La 4f": 1, "La 5d": 1, "Gd 5d": 1, "the rest": 2}, "shares_within_0.3_eV_of_the_conduction_band_bottom_percent": {"Gd 4f": 95, "Gd 5d": 2, "La 4f": 1, "La 5d": 1, "the rest": 1}, "shares_of_the_highest_filled_state_percent": {"Br 4p": 60, "O 2p": 36, "Gd 4f": 1, "La 4f": 1, "the rest": 2}, "shares_of_the_lowest_empty_state_percent": {"Gd 4f": 36, "La 5d": 22, "La 4f": 21, "Gd 5d": 10, "O 2p": 1, "the rest": 9}}, "ground_state": {"method": "r²SCAN+rVV10", "program": "our DFT code", "energy_above_hull_meV_per_atom": 18, "magnetic_order": "antiferromagnetic"}, "notes_on_the_results": {"notes": ["The remaining notes are on the crystal's structure and ground state.", "The crystal's strongest bonds, judged by their lengths, formed layers before its relaxation, and now form a three-dimensional network."]}, "run_times": {"this_property": ["Our DFT code, r²SCAN+rVV10 single point with density of states (12 atoms, 100 k-points, 800-point k-mesh for the density of states, spin-polarised): 23 s on 16 vCPUs (AMD EPYC)."]}}